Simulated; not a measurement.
{"material": "amorphous SiO₂/largely crystalline HfO₂ with an oxide layer of 75% W and 25% Na", "family": "dipole layers between amorphous silica and largely crystalline hafnia", "design": {"dopant": "W", "codopant": "Na", "share": 25}, "added_cations_1e14_per_cm2": {"Na": 1.81, "W": 5.44}, "method": "Learned potentials made this structure. NEP89 quenched the two films, and PET-MAD relaxed them, and then, with every mass set to 25 u, melted the middle of the stack at 5000 K, held it at 3200 K for 4.5 ps, cooled it to 1400 K in 9 ps and then to 100 K, and relaxed it. r²SCAN at 500 eV (PAW, Γ point, dipole correction) then relaxed it for up to 12 steps, towards 0.12 eV/Å. Atoms tagged 0 stayed where the potentials put them, and those tagged 2 moved as one body. The undoped stacks' and crystalline oxides' values were calculated beforehand in the DFT code, with the same PAW files. A threshold shift is the vacuum step of a blank, which is the same stack with a layer of HfO₂, less this stack's.", "check_against_measurements": "This method missed its check: for six elements, differences between mean shifts were 0.32 V off, where 0.25 was allowed and predicting no change gives 0.44. That supports a large change's direction, and not its size. The other quantities are unchecked. No measured shift was compared for Na. No measured shift was compared for W.", "limits": "There is no silicon channel, gate metal or fixed charge, and the layer was put at the interface by hand. The potentials have no explicit long-range electrostatics. PET-MAD's energies favour large dipoles more than r²SCAN's do, so it probably exaggerates differences between layers. The slab's free faces can set its gap. The melt's height is fixed by an assumed volume for each oxide, which the added thickness mostly repeats.", "note": "This is one small glass. Its step scatters from glass to glass by 0.6 to 1.2 V, depending on the layer, so only the mean of many is a prediction. A state's shares are as the DFT code divides it among the atoms, and another division would give other shares.", "zero_of_the_shifts": "The blank only adds HfO₂ to HfO₂, which should shift nothing, yet its vacuum step lies 0.26 ± 0.05 V from that of the stack with no layer, for an unknown cause. So the zero of these shifts is unsure by about that much, and those from the blank were mostly more negative than the measured ones.", "threshold_shift_of_all_cells_V": {"mean": -0.614, "standard_error": 0.08, "cells": 126, "mean_from_the_stack_with_no_layer": -0.355}, "r2SCAN": {"vacuum_step_hafnia_less_silica_eV": -0.378, "slab_gap_eV": 2.927, "highest_filled_state_shares": {"O": 0.94, "Si": 0.0, "Hf": 0.06, "W": 0.0, "Na": 0.0}, "lowest_empty_state_shares": {"O": 0.4, "Si": 0.02, "Hf": 0.01, "W": 0.57, "Na": 0.0}, "threshold_shift_V": -0.076, "largest_force_left_eV_per_angstrom": 0.089, "dopants": {"Na": {"effective_coordination_number": 5.41, "oxygen_bond_angstrom": 2.493, "share_of_its_oxygens_on_Si": 0.33, "share_of_its_oxygens_on_Hf": 0.5}, "W": {"effective_coordination_number": 4.51, "oxygen_bond_angstrom": 1.833, "share_of_its_oxygens_on_Si": 0.3, "share_of_its_oxygens_on_Hf": 0.52}}, "Si_O_Si_bridges": 44, "oxygens_on_one_Si": 8, "O_O_bonds": 0}, "structure_from_the_learned_potentials": {"cell_angstrom": [10.5, 10.5, 30.0], "elements": "O O Si Si Si O O O Si O O Si O O Si O Si O Si Si O O O O O Si O Si O O O O Si O Si Si O O Si O O O O Si O O O O O O Si O O Si O O O O O O Si O Si O Si Si O O O Si Si O O O O O O O Hf O O Hf O Hf O Hf Hf O Hf O Hf Hf O O Hf O O O Hf O O O O O O Hf O O Hf O O Hf O O Hf O Hf O Hf O Hf Hf Hf O Hf O Hf O O O Hf O O O O O O O O O Hf O O Hf O O O W O O O W O Na W O W O O O O W W O O O O O Na O O", "tags": "111000111001100110111010000111100000001000100111101011110011111010111000221111211121221112211211222122211221112111112111122122111212121122111112111111111111111111111111111", "positions_angstrom": [[3.65, 8.953, 11.981], [9.421, 0.284, 10.802], [0.721, 6.247, 10.823], [5.177, 0.056, 6.751], [10.236, 8.836, 7.136], [8.065, 0.122, 8.45], [3.23, 4.403, 11.975], [2.346, 9.27, 9.653], [6.234, 1.462, 12.135], [1.141, 4.42, 7.53], [4.697, 5.555, 5.57], [1.764, 4.152, 12.552], [7.63, 4.448, 13.614], [2.021, 5.082, 5.165], [1.091, 3.98, 5.964], [0.714, 4.778, 11.491], [4.356, 9.789, 13.161], [6.965, 6.523, 6.713], [8.92, 9.844, 9.577], [4.704, 4.092, 9.115], [1.002, 6.246, 9.239], [5.476, 10.496, 8.314], [8.051, 6.574, 9.164], [4.266, 1.364, 6.351], [8.49, 2.088, 6.721], [3.159, 6.142, 5.696], [2.283, 10.496, 5.38], [5.205, 1.095, 9.465], [0.685, 6.618, 18.992], [1.293, 1.061, 10.491], [7.395, 6.551, 11.849], [9.384, 10.019, 6.34], [2.674, 8.983, 5.894], [4.204, 9.258, 6.471], [2.622, 1.268, 6.364], [8.585, 3.684, 6.377], [8.774, 4.814, 7.557], [2.877, 6.382, 7.283], [2.373, 0.415, 9.457], [6.706, 0.15, 6.144], [2.934, 7.616, 5.012], [1.292, 8.655, 6.725], [1.632, 4.944, 13.973], [8.154, 0.487, 6.872], [1.854, 2.555, 5.785], [8.035, 8.753, 10.395], [3.166, 4.596, 9.164], [5.664, 0.054, 12.675], [5.393, 4.539, 10.504], [9.471, 7.399, 6.944], [4.81, 4.237, 11.971], [7.084, 4.106, 5.786], [8.287, 2.261, 15.837], [0.324, 0.333, 11.587], [4.882, 2.528, 8.835], [4.716, 8.82, 14.379], [10.009, 3.853, 5.531], [5.543, 4.683, 7.934], [0.987, 9.346, 11.864], [9.83, 6.982, 11.1], [8.283, 7.168, 10.644], [5.337, 5.344, 13.016], [2.292, 8.656, 11.167], [2.164, 1.002, 7.923], [6.894, 5.845, 13.241], [2.068, 5.464, 8.346], [1.604, 2.603, 12.84], [3.793, 0.753, 10.17], [6.409, 1.22, 10.539], [8.352, 6.4, 7.576], [6.032, 5.204, 6.46], [10.206, 9.215, 8.717], [9.391, 3.389, 23.344], [1.886, 10.25, 22.725], [2.05, 1.862, 21.108], [2.391, 3.587, 19.226], [8.489, 6.767, 19.636], [4.552, 4.14, 17.689], [3.328, 8.65, 23.173], [9.967, 1.854, 21.441], [7.495, 4.752, 21.375], [1.252, 0.001, 17.714], [9.97, 8.734, 24.988], [5.919, 3.718, 22.0], [1.916, 1.655, 24.65], [3.097, 1.614, 22.987], [6.712, 9.85, 18.807], [4.935, 5.672, 21.789], [3.548, 1.652, 19.622], [4.145, 3.432, 23.14], [8.703, 1.471, 23.139], [0.508, 0.083, 20.93], [2.964, 8.23, 21.211], [6.827, 4.806, 23.884], [5.934, 10.45, 22.144], [4.426, 1.015, 21.312], [9.782, 7.084, 23.102], [7.229, 7.797, 24.915], [5.953, 6.67, 23.963], [1.934, 5.128, 16.805], [9.896, 10.225, 22.848], [1.521, 3.606, 22.85], [1.997, 8.702, 24.803], [6.849, 1.994, 22.388], [6.274, 4.21, 15.706], [0.642, 6.976, 24.563], [1.74, 6.866, 22.865], [4.811, 3.261, 20.326], [6.721, 6.646, 20.618], [2.34, 5.229, 21.096], [1.909, 5.081, 24.873], [9.03, 2.111, 17.91], [10.319, 4.046, 15.986], [2.831, 8.976, 17.581], [1.388, 3.239, 17.369], [4.785, 0.037, 18.979], [8.736, 5.294, 23.104], [10.263, 0.517, 19.063], [0.754, 3.505, 20.794], [10.398, 3.343, 18.888], [0.773, 6.865, 21.051], [3.04, 5.226, 23.164], [0.528, 3.438, 24.544], [7.672, 3.816, 17.991], [8.399, 8.593, 23.51], [9.912, 1.473, 24.832], [2.026, 7.128, 17.356], [10.197, 5.174, 21.435], [7.483, 1.048, 18.326], [7.396, 10.387, 23.508], [3.722, 8.778, 19.425], [9.932, 5.264, 24.884], [2.586, 1.559, 17.761], [5.413, 8.442, 22.726], [7.474, 7.036, 22.493], [5.661, 8.102, 19.669], [3.958, 6.817, 24.225], [4.324, 0.074, 23.411], [1.356, 10.432, 15.401], [10.491, 8.64, 20.731], [3.856, 4.978, 19.709], [8.279, 8.757, 17.948], [0.158, 1.595, 16.859], [0.704, 10.323, 24.438], [0.346, 8.592, 17.56], [3.396, 6.77, 18.849], [5.886, 9.014, 16.806], [5.515, 7.704, 15.709], [3.263, 0.473, 13.565], [2.208, 2.537, 15.358], [9.636, 6.154, 14.072], [6.251, 4.758, 17.483], [5.714, 1.892, 14.9], [3.769, 4.495, 15.374], [7.146, 2.808, 14.623], [7.558, 1.868, 12.978], [0.33, 5.581, 15.179], [4.001, 6.872, 16.069], [5.192, 2.709, 12.348], [1.999, 7.088, 11.375], [2.199, 10.31, 19.662], [9.486, 7.457, 18.224], [1.761, 1.237, 14.243], [6.494, 6.495, 16.931], [7.227, 9.911, 20.728], [1.172, 7.22, 15.471], [0.173, 0.72, 13.169], [6.72, 7.008, 14.393], [0.093, 8.695, 14.092], [5.89, 5.445, 19.261], [9.434, 6.388, 16.842]]}, "structure_after_r2SCAN": {"cell_angstrom": [10.5, 10.5, 30.0], "elements": "O O Si Si Si O O O Si O O Si O O Si O Si O Si Si O O O O O Si O Si O O O O Si O Si Si O O Si O O O O Si O O O O O O Si O O Si O O O O O O Si O Si O Si Si O O O Si Si O O O O O O O Hf O O Hf O Hf O Hf Hf O Hf O Hf Hf O O Hf O O O Hf O O O O O O Hf O O Hf O O Hf O O Hf O Hf O Hf O Hf Hf Hf O Hf O Hf O O O Hf O O O O O O O O O Hf O O Hf O O O W O O O W O Na W O W O O O O W W O O O O O Na O O", "tags": "111000111001100110111010000111100000001000100111101011110011111010111000221111211121221112211211222122211221112111112111122122111212121122111112111111111111111111111111111", "positions_angstrom": [[3.641, 9.084, 12.024], [9.45, 0.334, 10.79], [0.73, 6.365, 10.795], [5.177, 0.056, 6.751], [10.236, 8.836, 7.136], [8.065, 0.122, 8.45], [3.231, 4.573, 12.019], [2.335, 9.339, 9.682], [6.25, 1.614, 12.122], [1.141, 4.42, 7.53], [4.697, 5.555, 5.57], [1.752, 4.364, 12.584], [7.689, 4.626, 13.616], [2.021, 5.082, 5.165], [1.091, 3.98, 5.964], [0.709, 4.912, 11.481], [4.345, 9.985, 13.16], [6.965, 6.523, 6.713], [8.944, 9.88, 9.58], [4.699, 4.109, 9.121], [1.024, 6.298, 9.214], [5.476, 10.496, 8.314], [8.051, 6.607, 9.152], [4.266, 1.364, 6.351], [8.49, 2.088, 6.721], [3.159, 6.142, 5.696], [2.283, 10.496, 5.38], [5.223, 1.12, 9.465], [0.782, 6.972, 18.986], [1.316, 1.15, 10.5], [7.401, 6.638, 11.812], [9.384, 10.019, 6.34], [2.674, 8.983, 5.894], [4.204, 9.258, 6.471], [2.622, 1.268, 6.364], [8.585, 3.684, 6.377], [8.774, 4.814, 7.557], [2.877, 6.382, 7.283], [2.381, 0.472, 9.475], [6.706, 0.15, 6.144], [2.934, 7.616, 5.012], [1.292, 8.655, 6.725], [1.618, 5.212, 13.965], [8.154, 0.487, 6.872], [1.854, 2.555, 5.785], [8.011, 8.817, 10.368], [3.154, 4.588, 9.16], [5.67, 0.213, 12.667], [5.372, 4.623, 10.49], [9.471, 7.399, 6.944], [4.805, 4.363, 11.973], [7.084, 4.106, 5.786], [8.334, 2.443, 15.831], [0.339, 0.439, 11.604], [4.882, 2.548, 8.826], [4.743, 9.052, 14.39], [10.009, 3.853, 5.531], [5.543, 4.683, 7.934], [0.986, 9.452, 11.899], [9.842, 7.107, 11.04], [8.287, 7.243, 10.615], [5.372, 5.453, 13.012], [2.289, 8.762, 11.211], [2.164, 1.002, 7.923], [6.917, 5.996, 13.234], [2.068, 5.464, 8.346], [1.544, 2.816, 12.854], [3.812, 0.79, 10.172], [6.428, 1.313, 10.527], [8.352, 6.4, 7.576], [6.032, 5.204, 6.46], [10.206, 9.215, 8.717], [9.519, 3.768, 23.33], [2.013, 10.629, 22.711], [2.176, 2.243, 21.094], [2.487, 3.959, 19.207], [8.604, 7.162, 19.674], [4.633, 4.46, 17.685], [3.456, 9.029, 23.16], [10.096, 2.234, 21.431], [7.606, 5.122, 21.353], [1.349, 0.342, 17.713], [10.098, 9.113, 24.974], [6.047, 4.082, 21.998], [2.044, 2.034, 24.636], [3.225, 1.992, 22.973], [6.795, 10.176, 18.787], [5.083, 6.063, 21.786], [3.668, 2.014, 19.607], [4.273, 3.811, 23.126], [8.83, 1.85, 23.125], [0.637, 0.461, 20.93], [3.102, 8.6, 21.197], [6.954, 5.185, 23.87], [6.059, 10.828, 22.135], [4.542, 1.372, 21.287], [9.91, 7.463, 23.089], [7.356, 8.176, 24.901], [6.081, 7.049, 23.949], [1.988, 5.452, 16.763], [10.024, 10.604, 22.835], [1.648, 3.985, 22.836], [2.125, 9.08, 24.79], [6.971, 2.359, 22.361], [6.363, 4.414, 15.725], [0.77, 7.355, 24.55], [1.867, 7.244, 22.851], [4.915, 3.635, 20.329], [6.804, 7.004, 20.628], [2.468, 5.604, 21.08], [2.036, 5.46, 24.859], [9.136, 2.437, 17.915], [10.355, 4.356, 16.015], [2.897, 9.306, 17.56], [1.471, 3.572, 17.366], [4.884, 0.386, 18.933], [8.864, 5.672, 23.091], [10.378, 0.873, 19.066], [0.873, 3.876, 20.781], [10.501, 3.675, 18.879], [0.892, 7.23, 21.045], [3.167, 5.605, 23.15], [0.656, 3.817, 24.53], [7.786, 4.127, 17.983], [8.526, 8.972, 23.496], [10.04, 1.852, 24.818], [2.099, 7.462, 17.341], [10.324, 5.54, 21.432], [7.609, 1.374, 18.392], [7.523, 10.766, 23.494], [3.818, 9.132, 19.399], [10.06, 5.643, 24.871], [2.674, 1.909, 17.758], [5.54, 8.82, 22.712], [7.601, 7.415, 22.478], [5.755, 8.436, 19.622], [4.086, 7.196, 24.211], [4.452, 0.453, 23.398], [1.384, 10.701, 15.433], [10.634, 9.012, 20.736], [3.956, 5.334, 19.676], [8.343, 9.076, 17.898], [0.249, 1.926, 16.84], [0.832, 10.702, 24.424], [0.41, 8.942, 17.568], [3.486, 7.114, 18.824], [5.955, 9.282, 16.779], [5.586, 7.961, 15.692], [3.264, 0.676, 13.54], [2.297, 2.78, 15.327], [9.655, 6.457, 14.099], [6.35, 5.047, 17.482], [5.744, 2.093, 14.93], [3.82, 4.794, 15.348], [7.176, 2.996, 14.634], [7.559, 2.047, 12.967], [0.357, 5.895, 15.206], [4.076, 7.15, 16.096], [5.17, 2.826, 12.327], [2.005, 7.191, 11.367], [2.321, 10.671, 19.654], [9.563, 7.802, 18.224], [1.788, 1.477, 14.246], [6.611, 6.761, 16.87], [7.318, 10.225, 20.709], [1.231, 7.528, 15.46], [0.201, 0.877, 13.166], [6.724, 7.203, 14.329], [0.057, 9.036, 14.234], [6.015, 5.788, 19.232], [9.534, 6.7, 16.854]]}, "run_times": ["melt and quench of 2 cells with the learned potential PET-MAD, 64 runs (171 atoms): 2,325 to 6,696 s each on 4 vCPUs (AMD EPYC, Intel Xeon).", "r²SCAN relaxation, 127 runs (171 atoms): 141 to 1,203 s each on 16 vCPUs (AMD EPYC, Intel Xeon).", "HSE06 single point, 4 runs (171 atoms): 728 to 1,085 s each on 16 vCPUs (AMD EPYC, Intel Xeon)."]}